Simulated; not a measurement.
{"formula": "CrRh5Ga4", "space_group": "Pmmm", "property": "orbital make-up of the electronic states", "method": {"name": "r²SCAN, with Löwdin's projections of the states", "program": "our DFT code", "known_error": "In our tests on 61 crystals, our DFT code and VASP agreed within 0.05 eV on a centre and 1 point on a share nine times in ten, but another choice of orbitals often changes a share by 10 to 60% of itself, and typically moves a centre by 0.1 eV, or by 0.3 for an early metal's d and 0.7 for a metal's p."}, "notes": ["Our DFT code projects the states on free atoms' orbitals, made orthogonal by Löwdin's method, and our own script averages over energy, so counts and shares are approximate.", "A shell's centre is the mean energy of the middle 80% of its filled states, over all its element's atoms, and its marks are the means around their 10% and 90% points. Its count includes its share of the bonds, so a formally empty shell has one too.", "Energies are from the Fermi level, and states are counted down to −12 eV, or −17 for Cr 3d, Ga 4s and Ga 4p. A shell may have gaps between its marks, so its centre is a mean and needn't be a level. Weight in a distant band can pull a mark far out, and the centre too.", "Densities of states are of both spins, and are converged to about 5%, except beside narrow peaks and in dips. Those at the Fermi level are averaged over about 0.1 eV, so beside a steep edge they take in its tail.", "The rest of the states lies in shells that aren't named, such as most elements' outer s, or in no orbital, as between the atoms. Most metals' empty p shells aren't projected on, so their neighbours' counts and shares take in part of that weight.", "The remaining notes are on the crystal's structure and ground state.", "r²SCAN puts the magnetic metals Cr, Fe and Co too low in energy beside many of their compounds, so one that has been made can seem unstable, most of all where that element is among its competing phases.", "A non-collinear magnetic order, of which none was calculated, may be lower.", "r²SCAN can give a metal moments that are too large, or that the real one lacks, and can choose the wrong order."], "structure": {"cell": {"a": 2.977, "b": 5.985, "c": 15.282}, "sites": [["Cr", "2m", 0, 0.2313, 0], ["Rh", "1d", 0.5, 0, 0.5], ["Rh", "1h", 0.5, 0.5, 0.5], ["Rh", "2s", 0.5, 0, 0.1141], ["Rh", "2s", 0.5, 0, 0.3053], ["Rh", "2t", 0.5, 0.5, 0.1023], ["Rh", "2t", 0.5, 0.5, 0.3032], ["Ga", "4u", 0, 0.2497, 0.4006], ["Ga", "4u", 0, 0.2568, 0.2005]], "relaxed_in": "r²SCAN", "starting_structure": "a calculated one from the Alexandria database"}, "values": {"filled_shells": {"Cr 3d": {"electrons_per_atom": 4.8, "centre_eV": -1.9, "lower_mark_eV": -4.2, "upper_mark_eV": -0.4}, "Rh 4d": {"electrons_per_atom": 8.4, "centre_eV": -3.04, "lower_mark_eV": -5.4, "upper_mark_eV": -1.3}, "Ga 4s": {"electrons_per_atom": 1.0, "centre_eV": -8.12, "lower_mark_eV": -10.2, "upper_mark_eV": -4.5}, "Ga 4p": {"electrons_per_atom": 2.1, "centre_eV": -4.73, "lower_mark_eV": -8.6, "upper_mark_eV": -1.7}}, "states_at_the_fermi_level_per_eV_per_atom": 0.42, "mean_states_per_eV_per_atom_in_ranges_from_the_fermi_level": {"−1.5 to 0 eV": 0.53, "−0.3 to 0 eV": 0.43, "0 to 0.3 eV": 0.37, "0 to 1.5 eV": 0.46}, "shares_at_the_fermi_level_percent": {"Rh 4d": 58, "Cr 3d": 27, "Ga 4p": 8, "Ga 4s": 3, "the rest": 3}, "states_at_the_fermi_level_per_eV_per_atom_of_its_element": {"Cr 3d": 1.14, "Rh 4d": 0.49, "Ga 4s": 0.028, "Ga 4p": 0.089}}, "ground_state": {"method": "r²SCAN", "program": "our DFT code", "energy_above_hull_meV_per_atom": 32, "magnetic_order": "antiferromagnetic"}, "notes_on_the_results": {"notes": ["Within 1.5 eV of the Fermi level the density of states, per eV and atom and averaged over about 0.1 eV, is highest (1.00) at the lower end of that range. Within 1.5 eV of the Fermi level it is lowest (0.35) at +0.10 eV.", "The remaining notes are on the crystal's structure and ground state.", "The crystal's relaxation began in space group P4/mmm with 10 atoms in the primitive cell, and didn't keep that symmetry."]}, "run_times": {"this_property": ["Our DFT code, r²SCAN single point with density of states (40 atoms, 147 k-points, 845-point k-mesh for the density of states, spin-polarised): 11 min on 16 vCPUs (AMD EPYC)."]}}